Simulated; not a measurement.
{"formula": "TaVMo2", "space_group": "Pmma", "property": "Bader charges", "method": {"name": "r²SCAN, with Bader's analysis of the density", "program": "our DFT code", "known_error": "In our tests on over 100 crystals, our DFT code's and VASP's mean charges of an element differed by 0.01 e in the median, and by about 0.3 e at most, in perchlorates, where our DFT code's match a calculation with all the electrons."}, "notes": ["A Bader charge is not an oxidation state: in a salt it's usually smaller, and in an alloy it also counts how the atoms share the space.", "Our own script averages the atoms' charges, and gives any maximum of the density on a bond between two like atoms of a non-metal or metalloid to those atoms.", "Electrons between the atoms, as in an electride, count as an atom's unless the density has a maximum there.", "The values leave out spin–orbit coupling."], "structure": {"cell": {"a": 4.48, "b": 3.151, "c": 8.793}, "sites": [["Ta", "2e", 0.25, 0, 0.1295], ["V", "2e", 0.25, 0, 0.6204], ["Mo", "2f", 0.25, 0.5, 0.3856], ["Mo", "2f", 0.25, 0.5, 0.8659]], "relaxed_in": "r²SCAN", "starting_structure": "a calculated one from the Alexandria database"}, "values": {"mean_charges_e": {"Ta": 0.52, "V": 0.67, "Mo": -0.6}, "mean_basin_volumes_Å3": {"Ta": 15.3, "V": 11.0, "Mo": 17.9}}, "ground_state": {"method": "r²SCAN", "program": "our DFT code", "energy_above_hull_meV_per_atom": 38, "magnetic_order": "none"}, "run_times": {"this_property": ["Our DFT code, r²SCAN single point with Bader charges (8 atoms, 704 k-points): 42 s on 4 vCPUs (AMD EPYC)."]}}